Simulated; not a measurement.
{"formula": "CdS", "space_group": "F-43m", "property": "Raman spectrum", "method": {"name": "harmonic modes at Γ, from force constants, Born charges and Raman tensors by perturbation theory in r²SCAN, with Placzek's formula for a powder's areas at 532 nm and 300 K, off resonance", "program": "The DFT code, with our own scripts for the modes, their symmetries and their areas", "known_error": "In our tests on 40 insulators, half of 110 measured Raman lines were met within 1.4%, and nine in ten within 7%; the line of largest area was the one that is measured strongest in 8 of 10 crystals (whose spectra we took from memory), and no efficiency was set against a measured one."}, "notes": ["Stability away from Γ wasn't calculated.", "The remaining notes are on the crystal's structure and ground state.", "The gap in r²SCAN is typically 20 to 30% too narrow, by our tests."], "caution": "Some of these results are doubtful; see the notes after them.", "values": {"lines_allowed_by_symmetry": 1, "strongest_line_cm-1": 228, "strongest_line_percent_of_area": 100, "strongest_line_efficiency_1e-9_per_cm_per_sr": 180, "total_efficiency_1e-9_per_cm_per_sr": 180, "lines": [{"frequency_cm-1": 228, "symmetry": "T2", "area_percent_of_strongest": 100, "kinetic_energy_and_motion": "S 78%, Cd 22%"}], "optical_modes_by_where_symmetry_allows_them": {"Raman and infrared": "T2"}, "mean_electronic_permittivity": 5.5}, "measured": ["Measured: electronic permittivity 5.27 (zincblende)."], "structure": {"cell": {"a": 5.878}, "sites": [["Cd", "4a", 0, 0, 0], ["S", "4c", 0.25, 0.25, 0.25]], "relaxed_in": "r²SCAN", "starting_structure": "a measured one from the Crystallography Open Database"}, "ground_state": {"method": "r²SCAN", "program": "dft", "energy_above_hull_meV_per_atom": 0, "magnetic_order": "none"}, "notes_on_the_results": {"notes": ["With a least direct gap of only 1.54 eV in r²SCAN, the Raman strengths are rough, and in our test a gap of 1.2 eV gave ZnO the wrong strongest line. They grow fast as a gap narrows, so any error in the gap shows in them, and a laser of 2.33 eV that is near the real gap, or above it, gives other strengths, by resonance.", "Polar modes are given at their transverse frequencies, with only the Raman area that is scattered near those. Their longitudinal and oblique waves scatter at other frequencies, up to 293 cm⁻¹, and are left out of the lines, the total and the shares."]}, "run_times": {"this_property": ["r²SCAN DFPT Γ-point phonons, permittivity and Born charges with their ground state (2 atoms, 7×7×7 k-mesh, 8×8×8 k-mesh for the field's response in a reduced basis): 30 s on 4 vCPUs (AMD EPYC).", "r²SCAN DFPT Raman tensors and χ⁽²⁾ with their ground state (2 atoms, 6×6×6 k-mesh, 8×8×8 k-mesh for the field's response in a reduced basis): 40 s on 16 vCPUs (AMD EPYC).", "Together these used 13 vCPU-minutes."]}}